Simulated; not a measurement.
{"formula": "CaO", "space_group": "Fm-3m", "property": "the gap in a hybrid that is tuned to an exact condition in this crystal", "method": {"name": "an optimally tuned hybrid, starting from the crystal as relaxed in r²SCAN", "program": "Our DFT code; Quantum ESPRESSO 7.5 and the patched development version 8.0dev_s227 for the tuning; Wannier90 4.0.3", "run_in": "an optimally tuned hybrid", "in_general": "It is a PBE-based variant of Wing et al.'s hybrid (arXiv:2012.03278). Exact exchange has a share 1/ε∞ at long range. At short range it is tuned until removing an electron from a valence Wannier function costs its level's depth. Elements beyond Ni bring spin–orbit coupling. On 16 simple solids' measured cells, ours missed measured gaps by 0.13 eV on average, 0.4 at worst, allowing for omitted zero-point motion. Quantum ESPRESSO gives the energies, Wannier90 the function, pydefect the images' term and our DFT code the bands. Our own scripts find the share and the function's level and spread, and take spin–orbit coupling and off-mesh edges from a simpler hybrid.", "caveats": ["With r²SCAN's permittivity in place of a hybrid's, this version's gaps lay 0.1 eV under the published method's on average in 16 solids, and 0.3 eV under at most."]}, "notes": ["The crystal as relaxed in r²SCAN was calculated, with no atom moved, in a hybrid based on PBE whose share of exact exchange changes smoothly with the distance between electrons, from one value to another, and is half-way at 1.3 Å. That distance, set by a range parameter of 0.2 per bohr, is held fixed. Quantum ESPRESSO and Wannier90 tuned the share, and our DFT code gave the bands.", "The share at short range was tuned on a Wannier function of the topmost isolated valence bands (3 per formula unit), the one whose mean level was highest in a first trial. Its centre is at O, and its spread is 1.15 Å².", "This is the gap of a rigid lattice. Zero-point motion narrows MgO's by 0.5 eV and LiF's by 1.2 (Miglio et al., arXiv:2011.12765; Engel et al., arXiv:2205.04265)."], "values": {"band_gap_by_the_optimally_tuned_hybrid_in_eV": 6.37, "excess_of_the_least_direct_gap_over_the_band_gap_by_the_optimally_tuned_hybrid_in_eV": 0.44, "tuned_share_of_exact_exchange_at_short_range_in_%": 28, "spread_of_the_Wannier_function_that_it's_tuned_on_in_Å²": 1.15}, "structure": {"cell": {"a": 4.795}, "sites": [["Ca", "4a", 0, 0, 0], ["O", "4b", 0.5, 0.5, 0.5]], "relaxed_in": "r²SCAN", "starting_structure": "a measured one from the Crystallography Open Database"}, "notes_on_the_results": {"notes": ["At long range the share is 28.4%, the inverse of the electronic permittivity, which by perturbation theory in r²SCAN is 3.52.", "In exact theory, taking an electron out of the highest filled level costs just that level's depth. A solid's bands are too spread out to show whether a hybrid obeys this, so it is asked of the function. In a cell of 32 atoms, with 0.78 eV added for the hole's periodic images, taking the electron out cost 0.04 eV more than the depth at a share of 27%, and 0.12 eV less than the depth at a share of 31%. A straight line through those gives the tuned share, 28.0%. An error of a tenth in the images' term would move that by 1.9 points.", "Band gap in the tuned hybrid, without spin–orbit coupling: 6.37 eV, indirect, from Γ to X. The least direct gap is 6.80 eV, at X."]}, "run_times": {"this_calculation": ["Our DFT code, r²SCAN DFPT permittivity and Born charges with their ground state (2 atoms, 7×7×7 k-mesh, 8×8×8 k-mesh for the field's response in a reduced basis): 10 s on 4 vCPUs (Intel Xeon).", "pydefect, image-charge correction: 1 s on 4 vCPUs (AMD EPYC).", "Our DFT code, PBE-based global hybrid single point (2 atoms, 6×6×6 k-mesh): 2 s on 16 vCPUs (Intel Xeon).", "Our DFT code, range-separated hybrid single point (2 atoms, 6×6×6 k-mesh): 5 s on 16 vCPUs (Intel Xeon)."]}}